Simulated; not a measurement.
{"formula": "CeRu4B4", "space_group": "I4_1/acd", "property": "optical response and colour of a metal", "method": {"name": "r²SCAN", "program": "dft", "known_error": "In our tests on 21 metals, its reflectance near 633 nm missed the measured one by 4 percentage points in the median, but by 19 to 28 in copper, TiN and AuAl₂, and in an earlier test by 38 in VN."}, "notes": ["The spectrum is that of independent particles, without local fields or spin–orbit coupling. The free electrons' damping isn't calculated, but taken as 0.1 eV. The transitions between bands are smeared by 0.1 eV, and their lifetimes, which would smooth peaks and dips, are left out.", "A reflectance is a flat surface's at normal incidence, and the colour is that of its mirror reflection in daylight. They and ε are means over polarisations. The film is free-standing and has that mean ε, and the sunlight is AM1.5G. The sphere is far smaller than the wavelength, and a value for a range is a mean over photon energy.", "Correlation, which makes the electrons of a narrow f band heavier, is left out, so the real plasma energies are probably lower. r²SCAN misplaces the f levels of Ce, so the transitions from or to them are unreliable.", "The lowest plasmon is taken as the first energy at which ε₁ rises through zero with an ε₂ under 2, or under 5 if that zero is sharp. The strongest peak of energy loss can lie far higher. Over 8 eV ε₁ often grazes zero, so the plasmon can be many eV wide, and another zero could have counted. Its energy hasn't been tested against measurement.", "The remaining notes are on the crystal's structure and ground state.", "r²SCAN leaves the 4f electron of trivalent Ce at the Fermi level, which can make an insulator a metal. A partly filled 4f shell has several states in r²SCAN, and a calculation can end in one that is up to 0.1 eV per atom above the lowest."], "structure": {"origin_choice": 2, "cell": {"a": 7.469, "c": 15.098}, "sites": [["Ce", "8b", 0, 0.25, 0.125], ["Ru", "32g", 0.1141, 0.1017, 0.4361], ["B", "32g", 0.144, 0.083, 0.2929]], "relaxed_in": "r²SCAN", "starting_structure": "a calculated one from the Materials Project"}, "values": {"unscreened_plasma_energy_of_free_electrons_eV": 1.19, "least_unscreened_plasma_energy_over_polarisations_eV": 1.09, "polarisation_of_plasmon_and_onset": "along c", "lowest_plasmon_eV": 20.13, "interband_onset_eV": null, "reflectance_percent": {"450 nm": 55, "550 nm": 58, "633 nm": 59, "650 nm": 59}, "permittivity_at_633_nm": {"ε1": 5.3, "ε2": 32}, "interband_ε2": {"0.5 eV": 19, "0.75 eV": 29, "1 eV": 42, "1.25 eV": 51, "1.5 eV": 42, "2 eV": 31, "3 eV": 19, "5 eV": 8.3}, "colour_CIELAB": {"L*": 81, "a*": 0, "b*": 2, "C*": 2}, "sunlight_absorbed_by_an_opaque_piece_percent": 41, "daylight_through_a_10_nm_film_percent": 15, "width_of_hyperbolic_range_eV": 0.0, "absorption_of_a_small_sphere_in_water_um2_per_um3": {"400 to 700 nm": 10, "700 to 1350 nm": 2.6}, "mean_interband_ε2_from_800_to_2500_nm": 38}, "ground_state": {"method": "r²SCAN", "program": "dft", "energy_above_hull_meV_per_atom": 0, "magnetic_order": "none"}, "notes_on_the_results": {"notes": ["The free electrons' plasma energy is 1.19 eV (1.1 across c and 1.4 along c). The plasmon is given for light polarised along c, where the crystal conducts best. That polarisation's ε₁ first rises through zero at 0.15 eV, but with an ε₂ of 57 that is too damped to count as a plasmon. The lowest zero that is sharp, or has little loss, is the plasmon at 20.13 eV.", "Up to 8 eV, the mean ε₂ of the transitions between bands has a local peak of 51 at 1.2 eV. For light polarised along c, the ε₂ of the transitions between bands is already over 1 at 0.3 eV, the lowest energy that is looked at, so no onset is given. A clear window, in which it stays under 1 just above the plasmon, is looked for only where the plasmon lies under 5 eV.", "At 633 nm, depending on the polarisation, it reflects 58% across c and 61% along c, a contrast of 3 points.", "The absorption of a small sphere of it in water has no strong, clear peak between 0.5 and 5 eV, but rises to 53 μm² per μm³ by 5 eV. The sphere's plasmon needs ε₁ near −3.5 and a small ε₂.", "From 2.23 eV to 3.04 eV, ε₁ is negative for one polarisation and positive for another, and that is the widest of several such stretches. But to count as hyperbolic it has to be larger in size than ε₂ in both, and no such range is 0.05 eV wide. Within that stretch it comes nearest at 2.55 eV, where ε is 1.6 + 24i across c and −1.7 + 24i along c."]}, "run_times": {"this_property": ["r²SCAN single point with independent-particle optics (36 atoms, 147 k-points, 441 bands, k·p interpolation between the k-points): 2.1 min on 16 vCPUs (AMD EPYC)."]}}